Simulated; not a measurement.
{"formula": "C18H14F6N2", "space_group": "P2_1/c", "property": "relaxed structure and formation energy", "method": {"name": "r²SCAN+rVV10", "program": "dft", "known_error": "On molecular and organic crystals with hydrogen in our tests, none with a Hubbard U, it put 14 formation energies 0.1 eV per atom below their measured enthalpies, and made volumes 5% too small, on average. Its competing phases and elements may have used any of our builds. Put on one zero, their energies agreed within 0.13 meV per atom in nine of ten, but about one magnetic run in fifty ended in another state."}, "notes": ["The hull is built from a list of measured and predicted phases of these elements, in the same method. Most of those were relaxed by a learned potential and then loosely by DFT, which in a few left the potential's cell as it was.", "The formation energy leaves out zero-point energy, which matters with so much hydrogen.", "The cohesive energy is relative to free atoms, and not to free molecules.", "An organic compound can lie far above the hull and still keep, since its bonds change only over high barriers.", "The groups are judged by their atoms' distances, and leave out bonds to metals.", "A label such as C1 counts that element's sites, in the structure's order.", "The formation energy is relative to graphite, H₂ molecules, N₂ molecules and F₂ molecules.", "Our list of phases has no other structure of this formula, so none was compared.", "In a crystal of molecules, the gap in r²SCAN+rVV10 was typically 35 to 45% narrower than by G₀W₀ in our tests."], "values": {"formation_energy_eV_per_atom": -0.365, "energy_above_hull_meV_per_atom": 297, "cohesive_energy_eV_per_atom": 5.02, "band_gap_eV": 2.78, "gap_is_direct": true, "least_direct_gap_eV": 2.78, "density_g_per_cm3": 1.59, "volume_Å3_per_atom": 9.74, "magnetic_order": "none", "covalent_groups_of_non_metals_per_formula_unit": {"C18H14F6N2": 1}, "dimensions_of_bonding": 0, "is_polar": false, "nearest_neighbours_Å": {"C–H": 1.08, "C–N": 1.28, "C–F": 1.35, "C–C": 1.39}, "neighbours": {"C1, C2, C4 and C6": "1 H at 1.08 to 1.09 Å and 2 C at 1.39 to 1.40 Å (C–C–C 119 to 121°)", "C3": "3 C (1 at 1.39, 1 at 1.41 and 1 at 1.49 Å)", "C5 and C9": "1 N at 1.28 to 1.39 Å and 2 C at 1.40 to 1.49 Å", "C7": "3 F (1 at 1.35 and 2 at 1.36 Å) and 1 C at 1.49 Å", "C8": "3 H at 1.09 Å and 1 C at 1.49 Å", "H1, H2, H3, H4, H5, H6 and H7": "1 C at 1.08 to 1.09 Å", "N": "2 C at 1.28 and 1.39 Å (123° apart)", "F1, F2 and F3": "1 C at 1.35 to 1.36 Å"}, "lowest_mixture_of_other_formulas": [{"formula": "C", "share_of_atoms": 0.438}, {"formula": "NH4(HF)3F", "space_group": "R3c", "share_of_atoms": 0.3, "formation_energy_eV_per_atom": -1.365, "structure_is_from": "the Materials Project"}, {"formula": "NH4HF2", "space_group": "Pmna", "share_of_atoms": 0.2, "formation_energy_eV_per_atom": -1.183, "structure_is_from": "the Materials Project"}, {"formula": "CH4", "space_group": "I-43m", "share_of_atoms": 0.062, "formation_energy_eV_per_atom": -0.258, "structure_is_from": "the Materials Project"}], "energy_above_that_mixture_meV_per_atom": 297}, "structure": {"cell": {"a": 10.092, "b": 7.385, "c": 13.461, "beta": 129.04}, "sites": [["C", "4e", 0.0212, 0.0191, 0.2967], ["C", "4e", 0.0497, 0.722, 0.0677], ["C", "4e", 0.1164, 0.2129, 0.4748], ["C", "4e", 0.1437, 0.5271, 0.244], ["C", "4e", 0.1536, 0.1126, 0.4063], ["C", "4e", 0.1805, 0.6309, 0.1777], ["C", "4e", 0.2581, 0.1933, 0.0952], ["C", "4e", 0.3832, 0.6996, 0.0108], ["C", "4e", 0.416, 0.5162, 0.9847], ["H", "4e", 0.0502, 0.5587, 0.7441], ["H", "4e", 0.0753, 0.7002, 0.5133], ["H", "4e", 0.2435, 0.05, 0.8277], ["H", "4e", 0.3096, 0.6387, 0.2104], ["H", "4e", 0.2512, 0.7151, -0.0286], ["H", "4e", 0.4157, 0.6965, 0.4719], ["H", "4e", 0.467, 0.7221, 0.1139], ["N", "4e", 0.3162, 0.1205, 0.4422], ["F", "4e", 0.209, 0.125, 0.1602], ["F", "4e", 0.3237, 0.0528, 0.0738], ["F", "4e", 0.3913, 0.3052, 0.177]], "relaxed_in": "r²SCAN+rVV10", "before_relaxation": {"source": "a measured one from the Crystallography Open Database", "space_group": "P2_1/c", "cell": {"a": 10.472, "b": 7.688, "c": 14.396, "beta": 131.16}, "sites": [["C", "4e", 0.0228, 0.0202, 0.2975], ["C", "4e", 0.0431, 0.7095, 0.0754], ["C", "4e", 0.1214, 0.2063, 0.467], ["C", "4e", 0.139, 0.524, 0.2426], ["C", "4e", 0.1547, 0.111, 0.4026], ["C", "4e", 0.1716, 0.6195, 0.18], ["C", "4e", 0.26, 0.1968, 0.0807], ["C", "4e", 0.3887, 0.6808, 0.0217], ["C", "4e", 0.4175, 0.5124, 0.9865], ["H", "4e", 0.0433, 0.5436, 0.7536], ["H", "4e", 0.0656, 0.7271, 0.5325], ["H", "4e", 0.2258, 0.0387, 0.8123], ["H", "4e", 0.281, 0.6236, 0.2083], ["H", "4e", 0.2818, 0.6769, 0.0025], ["H", "4e", 0.3874, 0.7261, 0.4767], ["H", "4e", 0.4782, 0.6999, 0.1086], ["N", "4e", 0.3165, 0.1179, 0.4365], ["F", "4e", 0.2124, 0.1256, 0.1391], ["F", "4e", 0.3225, 0.0659, 0.06], ["F", "4e", 0.3948, 0.2958, 0.1662]]}}, "measured": ["Measured at 295 K: a = 10.472 Å, b = 7.688 Å, c = 14.396 Å and β = 131.16° (Bomfim et al., Acta Crystallographica E, 2007; COD 2214041). The relaxed volume is 10.7% smaller. In the measured cell, the relaxed fractional coordinates put the farthest atom 0.45 Å from its measured place."], "notes_on_the_results": {"notes": ["DFT reaches this structure both by itself and after a learned potential has taken the relaxation's first steps. No distortion of lower symmetry was looked for, except any that an order of spins or orbitals brings, so the crystal may be unstable against one.", "Its volume ends 11% smaller and its cell's c ends 6% shorter than in the measured structure from which it began. The calculation leaves out thermal and zero-point expansion.", "The strongest bonds, judged by their lengths, form separate C₁₈H₁₄N₂F₆ groups, and the shortest contact between those is H–H at 2.26 Å. Between atoms other than H it is C–F at 2.92 Å.", "No moments survive from a start with parallel spins.", "The band gap is direct, at Γ. The valence bands are as high at a point near k = (0, 0.25, 0), to within 0.01 eV. Here k is in the reciprocal axes of the conventional cell."]}, "run_times": {"relaxation_and_ground_state": ["The learned potential PET-MAD, first guess at the structure, which DFT may not use (80 atoms): 41 s on 4 vCPUs (AMD EPYC).", "r²SCAN+rVV10 single point, 2 runs (80 atoms, 12 k-points, spin-polarised): 14 to 22 s each on 16 vCPUs (Intel Xeon).", "r²SCAN+rVV10 relaxation, 5 runs (80 atoms): from 9 s (12 k-points, 2 steps) to 26 s (12 k-points, 16 steps) on 16 vCPUs, summing to 96 s.", "r²SCAN+rVV10 single point with band energies, 2 runs (80 atoms, 18 k-points): 19 s (bands at 31 k-points) and 35 s (bands at 59 k-points) on 16 vCPUs (Intel Xeon).", "Together these used 52 vCPU-minutes."]}}